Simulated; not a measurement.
{"formula": "Sc3CrO6", "space_group": "R-3", "property": "formation and cohesive energy", "units": {"formation energy": "eV per atom", "cohesive energy": "eV per atom"}, "notes": ["These energies are for 0 K, without zero-point motion, and without spin–orbit coupling unless their method names it.", "The starting structure is a calculated one from the Alexandria database, with 20 atoms in the primitive cell.", "The ground states with a U are in r²SCAN+U (U = 1 eV on Cr) and PBE+U (U = 2.8 eV on Cr).", "Each ground state has the lowest of a few collinear magnetic orders, which needn't be the real crystal's.", "A method without structure_from relaxed the crystal itself. Its time sums all of its runs on this crystal, with any search of magnetic orders. A method with structure_from starts from that ground state, whose runs its time leaves out, and so does one with relaxed_again_from, which then relaxes the crystal by its own method. Runs on elements and free atoms, which many crystals share, are mostly left out too. Machines differ, so like runs' times can differ severalfold. K-points are counted before symmetry."], "calculated": {"the local density approximation": [{"method": "LDA", "program": "our DFT code", "notes": ["Its PAW files were made for PBE, and in tests two programs' LDA formation energies typically differed by 0.01 eV per atom, and by 0.02 in oxides."], "values": {"formation energy": -3.487}, "magnetic_order": "antiferromagnetic", "vCPU_hours": 1.3, "longest_run": "Our DFT code, LDA single point (80 atoms, 54 k-points, spin-polarised): 1.9 min on 16 vCPUs (AMD EPYC)"}], "GGAs": [{"method": "BLYP", "program": "our DFT code", "values": {"formation energy": -3.315}, "magnetic_order": "antiferromagnetic", "vCPU_hours": 2.8, "longest_run": "Our DFT code, BLYP single point (40 atoms, 108 k-points, spin-polarised): 4.5 min on 16 vCPUs (Intel Xeon)"}, {"method": "PBE", "program": "our DFT code", "values": {"formation energy": -3.152}, "magnetic_order": "antiferromagnetic", "vCPU_hours": 1.7, "longest_run": "Our DFT code, PBE single point with band energies (40 atoms, 108 k-points, bands at 59 k-points, spin-polarised): 73 s on 16 vCPUs (Intel Xeon)"}, {"method": "PBEsol", "program": "our DFT code", "values": {"formation energy": -3.232}, "magnetic_order": "antiferromagnetic", "vCPU_hours": 1.6, "longest_run": "Our DFT code, PBEsol single point (80 atoms, 54 k-points, spin-polarised): 77 s on 16 vCPUs (AMD EPYC)"}, {"method": "revPBE", "program": "our DFT code", "values": {"formation energy": -3.0}, "magnetic_order": "antiferromagnetic, undecided", "vCPU_hours": 1.4, "longest_run": "Our DFT code, revPBE single point (40 atoms, 108 k-points, spin-polarised): 85 s on 16 vCPUs (AMD EPYC)", "notes_on_the_results": {"notes": ["Its formation energy is from hcp Sc (space group P6_3/mmc, ferromagnetic in revPBE, unlike the real metal), antiferromagnetic bcc Cr (space group Im-3m) and O₂ molecules."]}}, {"method": "RPBE", "program": "our DFT code", "values": {"formation energy": -2.986}, "magnetic_order": "antiferromagnetic, undecided", "vCPU_hours": 1.6, "longest_run": "Our DFT code, RPBE single point (80 atoms, 54 k-points, spin-polarised): 69 s on 16 vCPUs (AMD EPYC)", "notes_on_the_results": {"notes": ["Its formation energy is from hcp Sc (space group P6_3/mmc, ferromagnetic in RPBE, unlike the real metal), antiferromagnetic bcc Cr (space group Im-3m) and O₂ molecules."]}}], "GGAs with dispersion forces": [{"method": "BEEF-vdW", "program": "VASP 6.6.1", "values": {"formation energy": -3.202}, "magnetic_order": "ferromagnetic, undecided", "notes_on_the_results": {"notes": ["Its formation energy is from hcp Sc (space group P6_3/mmc, ferromagnetic in BEEF-vdW, unlike the real metal), antiferromagnetic bcc Cr (space group Im-3m) and O₂ molecules."]}}, {"method": "optB86b-vdW", "program": "VASP 6.6.1", "values": {"formation energy": -3.36}, "magnetic_order": "ferromagnetic, undecided"}, {"method": "optB88-vdW", "program": "VASP 6.6.1", "values": {"formation energy": -3.459}, "magnetic_order": "ferromagnetic, undecided"}, {"method": "PBE+D3", "program": "our DFT code", "values": {"formation energy": -3.218}, "magnetic_order": "antiferromagnetic", "vCPU_hours": 1.5, "longest_run": "Our DFT code, PBE+D3 single point (80 atoms, 54 k-points, spin-polarised): 64 s on 16 vCPUs (AMD EPYC)"}, {"method": "rev-vdW-DF2", "program": "VASP 6.6.1", "values": {"formation energy": -3.346}, "magnetic_order": "ferromagnetic, undecided"}, {"method": "revPBE+D3", "program": "our DFT code", "values": {"formation energy": -3.133}, "magnetic_order": "antiferromagnetic", "vCPU_hours": 2.9, "longest_run": "Our DFT code, revPBE+D3 single point (80 atoms, 54 k-points, spin-polarised): 7.4 min on 16 vCPUs (Intel Xeon)"}, {"method": "rVV10", "program": "VASP 6.6.1", "values": {"formation energy": -3.372}, "magnetic_order": "ferromagnetic, undecided"}, {"method": "vdW-DF-cx", "program": "VASP 6.6.1", "values": {"formation energy": -3.301}, "magnetic_order": "ferromagnetic, undecided"}, {"method": "vdW-DF2", "program": "VASP 6.6.1", "values": {"formation energy": -3.514}, "magnetic_order": "ferromagnetic, undecided"}, {"method": "vdW-DF3-opt2", "program": "VASP 6.6.1", "values": {"formation energy": -3.381}, "magnetic_order": "ferromagnetic, undecided"}], "meta-GGAs": [{"method": "LAK", "program": "VASP 6.6.1", "values": {"formation energy": -3.534}, "magnetic_order": "ferromagnetic, undecided", "notes_on_the_results": {"notes": ["Its formation energy is from hcp Sc (space group P6_3/mmc, ferromagnetic in LAK, unlike the real metal), antiferromagnetic bcc Cr (space group Im-3m) and O₂ molecules."]}}, {"method": "MS2", "program": "VASP 6.6.1", "values": {"formation energy": -3.365}, "magnetic_order": "ferromagnetic, undecided", "notes_on_the_results": {"notes": ["Its formation energy is from hcp Sc (space group P6_3/mmc, ferromagnetic in MS2, unlike the real metal), antiferromagnetic bcc Cr (space group Im-3m) and O₂ molecules."]}}, {"method": "revTPSS", "program": "VASP 6.6.1", "notes": ["In our tests this functional took one or more elements, which it isn't run on, to energies that seem too low by over 0.1 eV per atom. A compound could do the same."], "values": {"formation energy": -3.229}, "magnetic_order": "ferromagnetic, undecided"}, {"method": "r²SCAN", "program": "our DFT code", "values": {"formation energy": -3.508, "cohesive energy": 6.77}, "magnetic_order": "antiferromagnetic, undecided", "vCPU_hours": 1.8, "longest_run": "Our DFT code, r²SCAN single point (80 atoms, 54 k-points, spin-polarised): 2.0 min on 16 vCPUs (Intel Xeon)", "notes_on_the_results": {"notes": ["Its formation energy is from hcp Sc (space group P6_3/mmc, ferromagnetic in r²SCAN, unlike the real metal; the moments lower it by about 40 meV per atom), antiferromagnetic bcc Cr (space group Im-3m) and O₂ molecules."]}}, {"method": "r²SCAN+D3", "program": "our DFT code", "values": {"formation energy": -3.545}, "magnetic_order": "antiferromagnetic, undecided", "vCPU_hours": 1.8, "longest_run": "Our DFT code, r²SCAN+D3 single point (80 atoms, 54 k-points, spin-polarised): 1.8 min on 16 vCPUs (Intel Xeon)", "notes_on_the_results": {"notes": ["Its formation energy is from hcp Sc (space group P6_3/mmc, ferromagnetic in r²SCAN+D3, unlike the real metal; the moments lower it by about 40 meV per atom), antiferromagnetic bcc Cr (space group Im-3m) and O₂ molecules."]}}, {"method": "r²SCAN+D4", "program": "our DFT code", "values": {"formation energy": -3.566}, "magnetic_order": "antiferromagnetic, undecided", "vCPU_hours": 1.5, "longest_run": "Our DFT code, r²SCAN+D4 single point with band energies (40 atoms, 108 k-points, bands at 43 k-points, spin-polarised): 72 s on 16 vCPUs (AMD EPYC)", "notes_on_the_results": {"notes": ["Its formation energy is from hcp Sc (space group P6_3/mmc, ferromagnetic in r²SCAN+D4, unlike the real metal; the moments lower it by about 40 meV per atom), antiferromagnetic bcc Cr (space group Im-3m) and O₂ molecules."]}}, {"method": "r²SCAN+rVV10", "program": "our DFT code", "values": {"formation energy": -3.562, "cohesive energy": 6.91}, "magnetic_order": "antiferromagnetic, undecided", "vCPU_hours": 1.6, "longest_run": "Our DFT code, r²SCAN+rVV10 single point with band energies (40 atoms, 108 k-points, bands at 43 k-points, spin-polarised): 74 s on 16 vCPUs (AMD EPYC)", "notes_on_the_results": {"notes": ["Its formation energy is from hcp Sc (space group P6_3/mmc, ferromagnetic in r²SCAN+rVV10, unlike the real metal; the moments lower it by about 40 meV per atom), antiferromagnetic bcc Cr (space group Im-3m) and O₂ molecules."]}}, {"method": "SCAN", "program": "VASP 6.6.1", "values": {"formation energy": -3.568}, "magnetic_order": "ferromagnetic, undecided", "notes_on_the_results": {"notes": ["Its formation energy is from hcp Sc (space group P6_3/mmc, ferromagnetic in SCAN, unlike the real metal), antiferromagnetic bcc Cr (space group Im-3m) and O₂ molecules."]}}], "functionals with a Hubbard U": [{"method": "PBE+U", "program": "our DFT code", "is_fitted_to_such_measurements": true, "notes": ["The reference energies of O₂, F₂, Cl₂ and each metal with a U, and most values of U, were fitted to measured formation enthalpies, which may have included this crystal's."], "values": {"formation energy": -3.485}, "magnetic_order": "ferromagnetic, undecided", "vCPU_hours": 1.2, "longest_run": "Our DFT code, PBE+U single point (80 atoms, 54 k-points, spin-polarised): 71 s on 16 vCPUs (AMD EPYC)"}, {"method": "r²SCAN+U", "program": "our DFT code", "is_fitted_to_such_measurements": true, "notes": ["The reference energies of O₂, F₂, Cl₂ and each metal with a U, and most values of U, were fitted to measured formation enthalpies, which may have included this crystal's."], "values": {"formation energy": -3.561}, "magnetic_order": "ferromagnetic, undecided", "vCPU_hours": 1.6, "longest_run": "Our DFT code, r²SCAN+U single point (80 atoms, 54 k-points, spin-polarised): 93 s on 16 vCPUs (AMD EPYC)", "notes_on_the_results": {"notes": ["Its formation energy is from hcp Sc (space group P6_3/mmc, ferromagnetic in r²SCAN, unlike the real metal; the moments lower it by about 40 meV per atom), Cr's fitted energy and O₂'s fitted energy."]}}], "hybrid functionals": [{"method": "B3LYP", "program": "our DFT code", "values": {"formation energy": -3.576}, "magnetic_order": "antiferromagnetic, undecided", "vCPU_hours": 5.1, "longest_run": "Our DFT code, B3LYP single point (40 atoms, 2×2×2 k-mesh, spin-polarised): 4.7 min on 16 vCPUs (Intel Xeon)", "notes_on_the_results": {"notes": ["Its formation energy is from hcp Sc (space group P6_3/mmc, ferromagnetic in the lowest state that our search found in B3LYP, unlike the real metal), antiferromagnetic bcc Cr (space group Im-3m) and O₂ molecules."]}}, {"method": "HSE06", "program": "our DFT code", "values": {"formation energy": -3.401}, "magnetic_order": "antiferromagnetic, undecided", "vCPU_hours": 4.2, "longest_run": "Our DFT code, HSE06 single point (40 atoms, 2×2×2 k-mesh, spin-polarised): 3.7 min on 16 vCPUs (AMD EPYC)", "notes_on_the_results": {"notes": ["Its formation energy is from hcp Sc (space group P6_3/mmc, ferromagnetic in the lowest state that our search found in HSE06, unlike the real metal; the moments lower it by about 60 meV per atom), antiferromagnetic bcc Cr (space group Im-3m) and O₂ molecules."]}}, {"method": "HSE06+D3", "program": "our DFT code", "values": {"formation energy": -3.472}, "magnetic_order": "antiferromagnetic, undecided", "vCPU_hours": 4.6, "longest_run": "Our DFT code, HSE06 single point with band energies (40 atoms, 16 k-points, bands at 2 k-points, spin-polarised): 4.9 min on 16 vCPUs (AMD EPYC)", "notes_on_the_results": {"notes": ["Its formation energy is from hcp Sc (space group P6_3/mmc, ferromagnetic in the lowest state that our search found in HSE06+D3, unlike the real metal; the moments lower it by about 60 meV per atom), antiferromagnetic bcc Cr (space group Im-3m) and O₂ molecules."]}}, {"method": "HSEsol", "program": "our DFT code", "values": {"formation energy": -3.5}, "magnetic_order": "antiferromagnetic, undecided", "vCPU_hours": 7.1, "longest_run": "Our DFT code, HSEsol relaxation (40 atoms, 2×2×2 k-mesh, spin-polarised, 5 steps): 7.5 min on 16 vCPUs (AMD EPYC)", "notes_on_the_results": {"notes": ["Its formation energy is from hcp Sc (space group P6_3/mmc, ferromagnetic in the lowest state that our search found in HSEsol, unlike the real metal), antiferromagnetic bcc Cr (space group Im-3m) and O₂ molecules."]}}, {"method": "PBE0", "program": "our DFT code", "values": {"formation energy": -3.415}, "magnetic_order": "antiferromagnetic, undecided", "vCPU_hours": 4.9, "longest_run": "Our DFT code, PBE0 single point (40 atoms, 2×2×2 k-mesh, spin-polarised): 4.8 min on 16 vCPUs (AMD EPYC)", "notes_on_the_results": {"notes": ["Its formation energy is from hcp Sc (space group P6_3/mmc, ferromagnetic in the lowest state that our search found in PBE0, unlike the real metal), antiferromagnetic bcc Cr (space group Im-3m) and O₂ molecules."]}}, {"method": "r²SCAN0", "program": "our DFT code", "values": {"formation energy": -3.627}, "magnetic_order": "antiferromagnetic, undecided", "vCPU_hours": 6.2, "longest_run": "Our DFT code, r²SCAN0 single point (40 atoms, 2×2×2 k-mesh, spin-polarised): 4.6 min on 16 vCPUs (Intel Xeon)", "notes_on_the_results": {"notes": ["Its formation energy is from hcp Sc (space group P6_3/mmc, ferromagnetic in the lowest state that our search found in r²SCAN0, unlike the real metal), antiferromagnetic bcc Cr (space group Im-3m) and O₂ molecules."]}}, {"method": "r²SCANh", "program": "our DFT code", "values": {"formation energy": -3.561}, "magnetic_order": "antiferromagnetic, undecided", "vCPU_hours": 4.3, "longest_run": "Our DFT code, r²SCANh single point with band energies (40 atoms, 16 k-points, bands at 2 k-points, spin-polarised): 3.1 min on 16 vCPUs (Intel Xeon)", "notes_on_the_results": {"notes": ["Its formation energy is from hcp Sc (space group P6_3/mmc, ferromagnetic in the lowest state that our search found in r²SCANh, unlike the real metal; the moments lower it by about 75 meV per atom), antiferromagnetic bcc Cr (space group Im-3m) and O₂ molecules."]}}]}, "without_a_value": [{"methods": ["AM05 in VASP"], "why": "It ran, and gave no value of this that we count. Its report says: Elemental O couldn't be calculated in AM05, so there is no formation energy."}, {"methods": ["r²SCAN-L in VASP"], "why": "Our set-up doesn't run it."}, {"methods": ["OFR2 in VASP"], "why": "Our set-up doesn't run it."}]}